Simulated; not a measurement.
{"formula": "Cu3Zn7", "space_group": "C2/m", "property": "plasma frequency and Fermi velocity", "method": {"name": "r²SCAN", "program": "The DFT code and BoltzTraP2 26.3.1", "known_error": "In our tests on 28 metals, its plasma frequencies missed the measured ones by 13% in the median and were mostly too high, most of all in the magnets Fe and FeSn, at 1.7 and 2.6 times the measured."}, "notes": ["BoltzTraP2 interpolated the bands from 10352 irreducible k-points. The sums over the Fermi surface are at 300 K, without spin–orbit coupling. The plasma frequency is Drude's, unscreened. All electrons are taken to have one mean free path λ, which isn't calculated. Correlations that make electrons heavier are left out."], "structure": {"cell": {"a": 13.466, "b": 3.757, "c": 5.248, "beta": 102.57}, "sites": [["Cu", "2a", 0, 0, 0], ["Cu", "4i", 0.199, 0, 0.6018], ["Zn", "2c", 0, 0, 0.5], ["Zn", "4i", 0.201, 0, 0.1083], ["Zn", "4i", 0.3968, 0, 0.695], ["Zn", "4i", 0.4, 0, 0.197]], "relaxed_in": "r²SCAN", "starting_structure": "a calculated one from the Alexandria database"}, "values": {"plasma_frequency_eV": 9.09, "rms_fermi_velocity_1e5_m_per_s": 14.1, "resistivity_times_mean_free_path_1e-16_ohm_m2": 8.6, "lowest_plasma_frequency_eV": 8.86, "highest_plasma_frequency_eV": 9.22, "resistivity_times_mean_free_path_along_best_axis_1e-16_ohm_m2": 8.3, "resistivity_times_mean_free_path_along_worst_axis_1e-16_ohm_m2": 8.97}, "ground_state": {"method": "r²SCAN", "program": "dft", "energy_above_hull_meV_per_atom": 43, "magnetic_order": "none"}, "notes_on_the_results": {"notes": ["The plasma frequency is 9.22 eV normal to the ab plane, 9.17 along b and 8.86 along a, with a root mean square of 9.09. On their own k-mesh, these sums have 0.21 states per eV and atom at the Fermi level.", "The resistivity times λ is 8.30 × 10⁻¹⁶ Ω m² at 2° from the normal to the ab plane, 8.55 along b and 8.97 at 2° from a, with a harmonic mean of 8.60."]}, "run_times": {"this_property": ["r²SCAN single point with band energies, 16 runs (10 atoms, 360 k-points): from 12 s (bands at 163 k-points) to 30 s (bands at 1,651 k-points) on 16 vCPUs (AMD EPYC), summing to 5.9 min.", "BoltzTraP2, band interpolation and Boltzmann transport, 3 runs (10 atoms, 5 bands): from 10 s (432 irreducible k-points) to 16 s (1,234 irreducible k-points) on 4 vCPUs (AMD EPYC), summing to 38 s.", "BoltzTraP2, band interpolation and Boltzmann transport, 2 runs (10 atoms, 5 bands): 28 s (3,302 irreducible k-points) and 7.3 min (10,352 irreducible k-points) on 32 vCPUs (AMD EPYC).", "Together these used 5.8 vCPU-hours."]}}